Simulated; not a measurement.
{"formula": "Mg3HgS4", "space_group": "P-43m", "property": "point defect", "of": {"defect": "Mg vacancy"}, "method": {"name": "r²SCAN supercell at one k-point, searched from several starting structures in PBEsol, corrected for its size, and set against HSE06's band edges", "program": "VASP 6.6.1, with our DFT code for the band edges and the permittivity, and pydefect 0.10.1 for the correction", "known_error": "This sort of defect wasn't checked systematically, but donors' levels deeper than 0.1 eV were 0.4 eV from measured ones on average, and anion vacancies' 0.6 eV, and localised holes were up to 0.8 eV too deep; formation energies were 0.5 eV off for Schottky and Frenkel pairs, nearly all in halides, and a like calculation of neutral oxygen vacancies was 0.8 eV off."}, "notes": ["At a charge of 0 or above, the vacancy's holes can bond the anions around it in many ways. So further starting structures brought those anions together, or moved one towards the empty site. The most promising new structures, if any, were also relaxed in r²SCAN, and count where it finds them clearly lower. A still lower one isn't ruled out.", "The remaining notes are on the crystal's structure and ground state.", "The gap in r²SCAN is typically 20 to 30% too narrow, by our tests."], "caution": "Some of these results are doubtful; see the notes after them.", "values": {"host_band_gap_eV": 2.98, "stable_charges": [4, 2, 0, -1, -2], "further_charges_may_be_stable": true, "transition_levels": [{"charges": "+4/+2", "above_valence_band_eV": 0.36, "below_conduction_band_eV": 2.62}, {"charges": "+2/0", "above_valence_band_eV": 1.01, "below_conduction_band_eV": 1.97}, {"charges": "0/-1", "above_valence_band_eV": null, "below_conduction_band_eV": null}, {"charges": "-1/-2", "above_valence_band_eV": 1.8, "below_conduction_band_eV": 1.18, "kind": "hole localised at the defect"}], "formation_energy_with_fermi_level_at_valence_band_top_eV": {"+4": -0.27, "+3": 0.17, "+2": 0.46, "0": 2.48, "-1": 3.73, "-2": 5.53}, "formation_energy_with_fermi_level_in_mid_gap_eV": 2.24, "growth_for_these_energies": {"favours_the_defect": "most", "chemical_potentials_from_elements_at_0_K_eV": {"Mg": -3.35}, "in_equilibrium_with": ["the phases into which the crystal would decompose, in its place", "elemental S", "solid MgS from the Materials Project"]}, "opposite_growth": {"chemical_potentials_from_elements_at_0_K_eV": {"Mg": -2.87}, "in_equilibrium_with": ["the phases into which the crystal would decompose, in its place", "elemental Hg", "solid HgS from the Materials Project", "solid MgS from the Materials Project"], "adds_to_formation_energy_eV": 0.48}, "unpaired_electrons": {"+4": 0, "+2": 0, "0": 0, "-1": 1, "-2": 0}, "capture_of_a_carrier": {"charge_before": -1, "captures": "electron", "zero_phonon_line_eV": 1.18, "relaxation_energy_eV": 0.7, "mean_phonon_energy_meV": 27, "huang_rhys_factor": 25.5, "classical_barrier_to_nonradiative_capture_eV": 0.09, "emission_peak_if_radiative_eV": 0.49, "emission_width_at_300_K_eV": 0.47}}, "structure": {"cell": {"a": 5.724}, "sites": [["Mg", "3c", 0, 0.5, 0.5], ["Hg", "1a", 0, 0, 0], ["S", "4e", 0.2587, 0.2587, 0.2587]], "relaxed_in": "r²SCAN", "starting_structure": "a calculated one, made by putting other elements into a structure from the Materials Project or the Crystallography Open Database and relaxing it with the learned potential PET-OMat"}, "ground_state": {"method": "r²SCAN", "program": "our DFT code", "energy_above_hull_meV_per_atom": 34, "magnetic_order": "none"}, "notes_on_the_results": {"notes": ["Charges from +4 to −2 were calculated, in a supercell of 48 atoms whose images lie 9.9 Å apart. There, at one mean-value k-point, away from Γ, VASP relaxed 45 defect structures with PBEsol, and then, with r²SCAN, the best at each charge that the defect held. A relaxation stops, often at its first step in the second functional, once it is predicted to gain under 4 meV more in the first or 8 meV in the second, and that gain is counted. One that runs out of steps may have up to 50 meV left. The size correction (after Kumagai and Oba) uses a static permittivity of 8.5.", "Aligned by the mean electrostatic potential, HSE06's valence-band top lies 0.41 eV below r²SCAN's, and its conduction-band bottom 0.17 eV above r²SCAN's, whose gap is 2.40 eV with the supercell's settings. These values leave out spin–orbit coupling, which narrows the ground state's gap by 0.02 eV. Unless it is said below, a deep level stays put while those edges move, so its depth changes by that edge's shift.", "The level (+4/+2) takes more than one electron at once, but there the charge +3 lies 0.08 eV higher, so near that a negative U isn't shown. The level (+2/0) takes more than one electron at once, and there the charge +1 lies at most 1.01 eV higher (which is what a free hole adds to the charge of 0), so the size of any negative U isn't known. The level (0/−1) isn't settled, since if the localised hole comes out too deep, it comes out too near the valence band. The crossing (0/−2) doesn't depend on that, and lies 1.53 eV above the valence-band top. At the level (−1/−2) the hole is localised on a single S (one with 1 Hg and 2 Mg neighbours). Its energy is taken from the orbital that it empties, in the distorted cell with that orbital filled, since r²SCAN would spread it out, and moves with the valence-band top from r²SCAN to HSE06.", "At a charge of −2, its 4 nearest S (at first 2.45 Å away) move about 0.05 Å inwards. At a charge of 0, its 4 nearest S (at first 2.45 Å away) move by 0.1 to 0.5 Å inwards, and two S have formed a bond of 2.12 Å. At a charge of +2, one S atom nearby moves 2.3 Å, into the empty site, and then has 2 S at 2.10 Å. At a charge of +4, one S atom nearby moves 2.0 Å, into the empty site, and then has 2 S at 2.01 to 2.10 Å, while one other S atom moves 2.0 Å towards the site, and 4 atoms have between them formed 3 S–S bonds of 2.01 to 2.11 Å. At a charge of −1 the defect has the localised hole. 79% of its orbital is on one S. The S's 2 bonds to Mg, of 2.39 Å, lengthen by 0.10 Å, and its bond to Hg, of 2.44 Å, lengthens by 0.19 Å. The S moves 0.36 Å relative to those neighbours.", "These energies put the crystal 34 meV per atom above its competing phases of other formulas, so it is taken as level with them, which narrows the chemical potentials' range or fixes them.", "At a charge of −1 the defect can capture an electron from the conduction-band bottom, which frees 1.18 eV. The atoms then move, by 6.7 amu^½ Å in mass-weighted distance, and give 0.70 eV to phonons, so the emission peaks at 0.49 eV. Of that relaxation, 0.21 eV is the correction for the cell's size, mostly for the ions' polarisation beyond it. The motion and its forces are only those within the cell. By the forces that set off that motion, the phonons' mean energy is 27 meV, and so the Huang–Rhys factor is 26. That makes the band 0.32 eV wide at half its height in the cold, and 0.47 eV at 300 K. The two states' parabolas cross 0.09 eV up, which is the classical barrier to capture without light. Any error in HSE06's gap passes into these energies. Stiff modes rule the phonons' mean energy, so the Huang–Rhys factor is a lower bound. In our tests in GaN, this method's emission peaks were 0.15 to 0.9 eV too low.", "By this method a hole also traps itself in the perfect crystal, by 0.22 eV, so no more than the rest of its depth binds it to the defect.", "These numbers aren't settled, and are only for information. Counted from the valence-band top, the runs put the level (0/−1) at 1.25 eV.", "With the Fermi level less than 0.07 eV above the valence-band top, or less than 0.21 eV below the conduction-band bottom, its energy is below zero, so it would form until it had pushed the Fermi level back.", "The size correction reaches 2.4 eV, so the energy at a charge of +4 is less sure. The level (+4/+2) lies inside r²SCAN's own valence band, and would leave the gap if it moved with that edge to HSE06's. By this method, the last hole at a charge of +4 is bound hardly more deeply, if at all, than one that traps itself in the perfect crystal, which gains 0.22 eV with its self-interaction avoided. So it may belong or pass to the host, and that charge may not be stable. The charge −1 is stable by only 0.27 eV, which is within this method's error, so it may not be stable at all. Only the nearest neighbours are listed, so longer bonds may be left out. HSE06 often makes so wide a gap too narrow, by a few tenths of an eV or, in the widest, by over 2 eV, so levels may lie further from one edge or both than is given, and one just inside the true gap may be missed. The edges' error also passes into the formation energies of charged states, and of those with a shallow or localised carrier.", "Another form of this crystal is 4 meV per atom lower, so this one may be unstable to a distortion that this supercell can't hold."]}, "run_times": {"this_property": ["Our DFT code, r²SCAN single point (8 atoms, 54 k-points): 3 s on 4 vCPUs (AMD EPYC 9R45).", "Our DFT code, HSE06 single point with band energies (8 atoms, 54 k-points, bands at 2 k-points): 20 s on 16 vCPUs (AMD EPYC).", "Our DFT code, r²SCAN single point with band energies (8 atoms, 5×5×5 k-mesh, bands at 4 k-points): 5 s on 4 vCPUs (Intel Xeon 6975P-C).", "Our DFT code, r²SCAN DFPT Γ-point phonons, permittivity and Born charges with their ground state (8 atoms, 5×5×5 k-mesh, further k-points of its own for the field's response): 23 s on 16 vCPUs (AMD EPYC).", "pydefect, finite-size charge corrections, 51 runs: 2 to 3 s each on 4 vCPUs, summing to 1.8 min.", "Its runs, timed or not, include those on the perfect crystal, and any on an element, but not those behind its hull of competing phases."]}}